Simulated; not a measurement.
{"formula": "AlCrF6", "space_group": "R-3", "property": "electronic permittivity and Born charges", "method": {"name": "HSE06 perturbation theory, with the ions held, on the structure from r²SCAN+U (U = 1 eV on Cr), in its magnetic order", "program": "dft", "known_error": "In our tests of HSE06 on 15 magnetic insulators, beside four in which it gave no value or didn't finish, the electronic permittivity was typically 6% from the measured one, and no crystal's mean error was much over 10%, except in two compounds of Eu, whose values were 20 and 51% too high."}, "notes": ["The indices and the reflectance, at normal incidence, hold well below the gap and above the vibrations, and the polarisability is by Clausius and Mossotti's relation. A single permittivity is a mean over directions, and the single index and the reflectance follow from the mean electronic permittivity. The principal indices are listed lowest first, and the birefringence is their spread.", "Tensors have x along a and y in the plane of a and b, and a Born tensor is that of the atom at its site's listed position, with a row for each direction of the field.", "The structure's stability wasn't tested in HSE06.", "The remaining notes are on the crystal's structure and ground state.", "In our tests on five chlorides and bromides, the gap in r²SCAN with a U was up to 1.5 eV too narrow. We have tested no fluoride, whose gap may be several eV too narrow.", "r²SCAN+U can choose the wrong magnetic order, or give one to a crystal that really has none."], "caution": "The crystal's structure or ground state is in some doubt; see the notes after the results.", "values": {"electronic_permittivity": 2.2, "refractive_index": 1.48, "principal_refractive_indices": [1.481, 1.481, 1.489], "birefringence": 0.008, "reflectance_below_the_gap": 0.038, "electronic_polarisability_Å3_per_formula_unit": 6.12, "electronic_permittivity_tensor": [[2.19, 0, 0], [0, 2.19, 0], [0, 0, 2.22]], "born_charges_e": [{"site": "Al", "mean": 3.3, "tensor": [[3.24, 0.42, 0], [-0.42, 3.24, 0], [0, 0, 3.42]]}, {"site": "Cr", "mean": 3.19, "tensor": [[3.17, -0.13, 0], [0.13, 3.17, 0], [0, 0, 3.23]]}, {"site": "F", "mean": -1.08, "tensor": [[-1.31, -0.34, 0.56], [-0.24, -0.83, 0.25], [0.55, 0.28, -1.11]]}]}, "structure": {"cell": {"a": 4.907, "c": 12.886}, "sites": [["Al", "3a", 0, 0, 0], ["Cr", "3b", 0, 0, 0.5], ["F", "18f", 0.0106, 0.3953, 0.7475]], "relaxed_in": "r²SCAN+U (U = 1 eV on Cr)", "starting_structure": "a calculated one from the Alexandria database"}, "ground_state": {"method": "r²SCAN+U", "program": "dft", "energy_above_hull_meV_per_atom": 6, "magnetic_order": "ferromagnetic", "kind_of_order_is_decided_in_this_method": false}, "notes_on_the_results": {"notes": ["The remaining notes are on the crystal's structure and ground state.", "The magnetic order is undecided, since the lowest states are too close to rank with confidence.", "The gap depends on the order: in r²SCAN+U and on the same k-points, another state, with opposed spins and no net moment, has a gap that is 0.16 eV wider."]}, "run_times": {"this_property": ["HSE06 single point (8 atoms, 3×3×3 k-mesh, spin-polarised): 6 s on 16 vCPUs (AMD EPYC).", "HSE06 DFPT permittivity and Born charges with their ground state (8 atoms, 3×3×3 k-mesh, further k-points of its own for the field's response, spin-polarised): 25 s on 16 vCPUs (AMD EPYC).", "Together these used 8.3 vCPU-minutes."]}}